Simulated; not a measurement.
{"what": "The least recoil energy that knocks Cl off a surface, as in sputtering and in the ion step of plasma atomic layer etching", "surface": "bare monoclinic HfO₂(-111), then modified (added HCl: 1 in the cell, or 0.8 per nm²)", "kick": "It's given to the Cl atom, along the outward normal.", "series": "Other records change the material, its ending, the modifier, its coverage, the kicked atoms or the angle.", "method": "Born–Oppenheimer molecular dynamics in plane-wave PAW DFT, with r²SCAN in VASP, a cutoff of 400 eV and no dipole correction. It has Γ alone, Gaussian smearing of 0.08 eV, whose free energy it follows, and the PAW files Cl, H, Hf_pv and O.", "search": "The kicked atoms are given one common velocity, and the rest start still, at 0 K. Velocity Verlet moves them on VASP's forces, with no thermostat and a time step that keeps each move under about 0.1 Å. As bonds stretch, the electrons are solved again from spin-polarised starts, and a lower state is taken. A trial near the threshold then goes back to about where that state became the lower. The energy that it still gains is added to the outward motion of the kicked atoms and their ligands. A trial ends once the leading atom has turned back, or has come clear, with whatever it carries, by 2.5 Å more than the covalent radii's sum and at least 4 Å, or by 0.8 Å less once it's over the whole slab and pulled by under 0.2 eV/Å. One that does neither in 1.6 ps or 700 steps, or that nears the slab's next image, counts as not leaving. One that is clear counts as leaving if it has energy to spare. That is its kinetic energy along the normal, less the binding that remains and the numerical drift of the total energy, of which a hot molecule, or one with atoms that weren't kicked, is charged only its rise's share. The binding comes from the slab and the fragment calculated apart, each neutral and as it stands. Kicks are tried until one that takes it off and one that doesn't lie within 6%. That assumes that a stronger kick never does less, which can fail where the atom runs into others or can take them with it. Where that seemed likely, a weaker kick was tried too.", "limits": "This is one site and one direction, and counts only the first flight. What leaves is taken to be neutral, and the electrons stay in their lowest state that was found. Their total spin is free to change, which a real flight may be too quick for, and would then cost more. There are no vibrations, which would spread the threshold, and no spin–orbit coupling, which would lower it for a heavy open-shell atom. It isn't the ion energy at which sputtering begins, since an ion passes on only part of its energy, and that has to be turned outwards.", "check_against_measurements": "Three thresholds in r²SCAN were checked against electron-beam damage. A threshold's largest part is the energy to free an atom, which was checked by 24 elements' cohesive energies, without zero-point or spin–orbit terms. In r²SCAN those are a mean of 0.36 eV (6%) off, and the differences between elements 0.51 eV (25%), of which 94% have the right sign. The three thresholds meet the marks that were set beforehand, and those differences miss theirs, of 20%. Neither check has a surface of this sort, so it's unchecked.", "slab": "Hf₃₆ClHO₇₂, over 131 Å². The slab was cut from the bulk crystal, with 3 trilayers, of which the lowest is held. Its back is bare and relaxed. The modified layer is the lowest, in r²SCAN+rVV10 in our DFT code, of those that learned potentials proposed after 5,032 trial structures. A plasma leaves a layer that is less ordered, and often thicker. Its lattice is r²SCAN+rVV10's, from our DFT code. Its free atoms were relaxed in r²SCAN in VASP, to a largest force of 0.03 eV/Å.", "threshold_in_r²SCAN": {"eV": 6.06, "between_eV": [5.871, 6.194], "found": "where the spare energy vanishes, by interpolation", "the_Cl_leaves_just_above_it_as": "Cl", "ratio_to_the_frozen_removal_energy": 1.1}, "doubts": ["Some of these results are doubtful; see the notes after them."], "the_kicked_atoms": {"about": "In r²SCAN, before the kick. Bonds are judged by distance, up to 1.25 times the covalent radii's sum, but none is counted between a compound's cations, and only one for an H on a non-metal. Bader's charges scatter by about 0.1 e between like atoms.", "kicked_mass_Da": 35.5, "depth_of_the_Cl_under_the_highest_atom_Å": 0.0, "bonds_to_the_rest_Å": {"Cl–Hf": [2.54, 3.31, 3.39]}, "Bader_charges_e": {"the_kicked_Cl": -0.73, "mean_of_the_atoms_that_hold_it": {"Hf": 2.62}}, "the_slab's_gap_on_these_k_points_eV": 4.57}, "frozen_removal_energy": {"about": "The energy to take the kicked atoms far away with every atom frozen, theirs and the slab's, as single points on the r²SCAN structure. The slab and the free atoms are each neutral, and each the lowest that a few starting spins led to. The other methods start from r²SCAN's electronic states, and only rVV10 has long-range dispersion. Nothing relaxes, so it's more than a desorption energy.", "eV": {"r²SCAN": 5.5, "r²SCAN+rVV10": 5.63, "PBEsol": 5.59, "RPBE": 5.02, "HSE06": 5.41}, "the_methods": "agree that it costs energy", "spread_eV": 0.61, "spread_%_of_r²SCAN's": 11.1, "moments_in_r²SCAN_μB": {"free Cl": 1, "the slab that is left": 1.0}}, "trials_in_r²SCAN": [{"kick_eV": 5.871, "outcome": "Cl comes clear, but would fall back", "after_fs": 64, "steps_calculated": 43, "highest_rise_Å": 2.9, "kinetic_energy_along_the_normal_eV": 2.42, "binding_that_remains_eV": 2.55, "spare_eV": -0.18, "drift_of_the_total_energy_%_of_the_kick": 1.0}, {"kick_eV": 6.194, "outcome": "Cl leaves", "after_fs": 61, "steps_calculated": 41, "highest_rise_Å": 2.89, "kinetic_energy_along_the_normal_eV": 2.75, "binding_that_remains_eV": 2.55, "spare_eV": 0.14, "drift_of_the_total_energy_%_of_the_kick": 1.0}, {"kick_eV": 6.535, "outcome": "Cl leaves", "after_fs": 58, "steps_calculated": 39, "highest_rise_Å": 2.87, "kinetic_energy_along_the_normal_eV": 3.1, "binding_that_remains_eV": 2.56, "spare_eV": 0.47, "drift_of_the_total_energy_%_of_the_kick": 1.0}, {"kick_eV": 8.003, "outcome": "Cl leaves", "after_fs": 51, "steps_calculated": 35, "highest_rise_Å": 2.92, "kinetic_energy_along_the_normal_eV": 4.5, "binding_that_remains_eV": 2.52, "spare_eV": 1.91, "drift_of_the_total_energy_%_of_the_kick": 0.8}], "the_slowest_flight_that_left": {"about": "In r²SCAN, after the kick of 6.194 eV. The rise, the kinetic energy and the pull are along the normal, for the centre of mass of the kicked atoms with any ligands that hung on them, less any that have broken away. Their moment is that within the PAW spheres, which hold only part of it.", "columns": ["fs", "rise_Å", "kinetic_energy_eV", "the_cell's_potential_energy_eV", "pull_back_eV_per_Å", "moment_μB"], "rows": [[8.8, 0.5, 5.64, 0.55, 1.68, 0.0], [19.3, 1.06, 4.68, 1.46, 1.63, 0.0], [29.8, 1.57, 3.94, 2.15, 1.27, 0.0], [40.3, 2.03, 3.41, 2.64, 0.97, 0.0], [52.3, 2.53, 2.99, 3.05, 0.75, 0.0]], "hardest_pull_eV_per_Å": 1.77, "at_a_rise_of_Å": 0.75, "as_Cl_comes_clear": {"angle_from_the_normal_deg": 2, "kinetic_energy_of_its_sideways_motion_eV": 0.0, "kinetic_energy_of_the_slab_eV": 0.2, "largest_move_of_an_atom_of_the_slab_Å": 0.41}}, "least_energy_of_a_particle_that_could_give_the_kick": {"about": "By the kinematics of one elastic head-on collision, from the r²SCAN threshold. They hold only for one direct hit from behind the atom, as by an electron that has crossed a thin foil, and aren't thresholds for a plasma's ions.", "an_ion_eV": {"He": 16.6, "Ne": 6.55, "Ar": 6.08, "Kr": 7.25, "Xe": 9.04}, "an_electron_keV": 89.9}, "tests_of_the_method": {"The frozen removal energy in r²SCAN on a shifted 2×2 mesh": {"eV": 5.51, "difference_eV": 0.01, "difference_%": 0.2}}, "structure": {"about": "In Å, with atoms counted from 0.", "cell": [[11.87, 0.0, 0.0], [-4.945, 11.033, 0.0], [0.0, 0.0, 23.7]], "symbols": ["O", "O", "O", "O", "O", "O", "O", "O", "O", "Hf", "Hf", "Hf", "O", "O", "O", "Hf", "Hf", "Hf", "Hf", "Hf", "Hf", "O", "O", "O", "Hf", "Hf", "Hf", "O", "O", "O", "O", "O", "O", "O", "O", "O", "O", "O", "O", "O", "O", "O", "O", "O", "O", "Hf", "Hf", "Hf", "O", "O", "O", "Hf", "Hf", "Hf", "Hf", "Hf", "Hf", "O", "O", "O", "Hf", "Hf", "Hf", "O", "O", "O", "O", "O", "O", "O", "O", "O", "O", "O", "O", "O", "O", "O", "O", "O", "O", "Hf", "Hf", "Hf", "O", "O", "O", "Hf", "Hf", "Hf", "Hf", "Hf", "Hf", "O", "O", "O", "Hf", "Hf", "Hf", "O", "O", "O", "O", "O", "O", "O", "O", "O", "Cl", "H"], "positions": [[-3.286, 10.529, 2.0], [2.319, 6.852, 2.0], [7.924, 3.174, 2.0], [4.985, 4.093, 2.448], [10.59, 0.416, 2.448], [-0.62, 7.771, 2.448], [4.385, 0.5, 2.553], [5.045, 7.855, 2.553], [-1.22, 4.177, 2.553], [-1.768, 9.662, 2.904], [3.837, 5.984, 2.904], [9.442, 2.306, 2.904], [2.559, 4.306, 2.949], [8.164, 0.628, 2.949], [-3.046, 7.983, 2.949], [3.79, 2.556, 3.16], [4.451, 9.911, 3.16], [-1.815, 6.234, 3.16], [0.645, 3.773, 3.445], [6.25, 0.095, 3.445], [6.91, 7.45, 3.445], [1.771, 1.988, 3.136], [2.431, 9.343, 3.136], [8.036, 5.665, 3.136], [0.579, 0.316, 3.425], [1.239, 7.671, 3.425], [6.844, 3.994, 3.425], [5.826, 2.098, 3.943], [6.486, 9.454, 3.943], [0.221, 5.776, 3.943], [0.09, 9.564, 4.154], [5.695, 5.886, 4.154], [-0.571, 2.208, 4.154], [-2.697, 10.416, 4.492], [2.908, 6.738, 4.492], [8.513, 3.06, 4.492], [3.742, 2.906, 5.115], [4.394, 10.255, 5.128], [-1.867, 6.568, 5.123], [1.028, 3.863, 5.489], [6.641, 0.176, 5.49], [7.298, 7.528, 5.491], [0.226, 0.27, 5.728], [0.89, 7.625, 5.72], [6.494, 3.948, 5.728], [5.502, 2.021, 6.03], [6.14, 9.39, 6.018], [-0.122, 5.699, 6.023], [4.22, 0.428, 6.17], [4.877, 7.785, 6.185], [-1.391, 4.107, 6.201], [0.375, 9.602, 6.261], [5.971, 5.921, 6.271], [-0.288, 2.251, 6.279], [-2.664, 10.906, 6.489], [2.934, 7.228, 6.479], [8.535, 3.5, 6.487], [-1.565, 9.032, 6.563], [4.048, 5.353, 6.589], [9.652, 1.671, 6.564], [2.768, 3.754, 6.715], [8.36, 0.099, 6.76], [-2.827, 7.454, 6.716], [1.762, 1.848, 7.026], [2.424, 9.2, 7.038], [8.044, 5.501, 7.041], [1.622, 5.613, 7.26], [7.232, 1.924, 7.263], [-3.985, 9.281, 7.254], [4.461, 2.837, 7.592], [5.17, 10.239, 7.624], [-1.078, 6.582, 7.615], [0.401, 10.099, 8.261], [6.06, 6.466, 8.279], [-0.233, 2.757, 8.282], [-2.37, 10.92, 8.59], [3.26, 7.247, 8.586], [8.841, 3.58, 8.62], [2.453, 3.708, 8.816], [8.015, 0.034, 8.846], [-3.174, 7.356, 8.796], [1.415, 1.79, 9.33], [2.061, 9.191, 9.334], [7.779, 5.39, 9.194], [0.257, 0.091, 9.607], [0.912, 7.492, 9.582], [6.409, 3.878, 9.289], [2.007, 5.69, 9.305], [7.642, 2.048, 9.451], [-3.585, 9.351, 9.301], [4.477, 3.231, 9.536], [5.163, 10.576, 9.578], [-1.107, 6.927, 9.575], [5.691, 1.522, 9.788], [6.391, 8.778, 9.852], [0.124, 5.174, 9.845], [-0.53, 10.869, 9.835], [5.007, 7.188, 9.774], [-1.176, 3.457, 9.898], [-1.722, 8.961, 10.183], [3.898, 5.342, 10.211], [9.668, 1.516, 10.017], [3.272, 1.687, 10.275], [3.94, 9.023, 10.268], [-2.296, 5.407, 10.23], [0.367, 2.612, 10.764], [0.982, 9.998, 10.746], [6.611, 6.219, 10.816], [7.946, 3.14, 11.722], [6.537, 5.579, 11.538]], "held_atoms": [0, 1, 2, 3, 4, 5, 6, 7, 8, 9, 10, 11, 12, 13, 14, 15, 16, 17, 18, 19, 20, 21, 22, 23, 24, 25, 26, 27, 28, 29, 30, 31, 32, 33, 34, 35], "kicked_atoms": [108], "direction_of_the_kick": [0, 0, 1], "moves_of_over_0.2_Å_by_the_end_of_the_trial_at_6.194_eV": {"O 86": [0.1, -0.06, 0.39], "O 101": [-0.16, 0.1, 0.24], "Cl 108": [-0.04, -0.02, 2.89], "H 109": [0.17, 0.24, 0.13]}}, "notes_on_the_results": {"doubts": ["At 6.194 eV, Cl came clear with no moment, though it has an odd number of electrons when neutral. So it's probably an ion there, and the binding that remains, 2.55 eV (41% of the kick), includes the cost of making it neutral. As an ion, it may leave after a weaker kick."]}, "run_times": ["r²SCAN relaxation in VASP (110 atoms): 582 s on 32 vCPUs (Intel Xeon).", "single point in VASP (r²SCAN), 8 runs (109 to 110 atoms): 102 to 1,152 s each on 32 vCPUs (AMD EPYC, Intel Xeon).", "single points of a free atom or molecule in VASP, in several spin states (r²SCAN) (1 atoms): 31 s on 16 vCPUs (AMD EPYC).", "a leg of a r²SCAN trajectory in VASP, 4 runs (110 atoms): 2,683 to 4,059 s each on 32 vCPUs (AMD EPYC).", "single points in VASP (r²SCAN, r²SCAN+rVV10, PBEsol, RPBE), 2 runs (109 to 110 atoms): 213 to 493 s each on 32 vCPUs (AMD EPYC, Intel Xeon).", "single points of a free atom or molecule in VASP, in several spin states (r²SCAN, r²SCAN+rVV10, PBEsol, RPBE) (1 atoms): 41 s on 16 vCPUs (AMD EPYC).", "r²SCAN single point in VASP, with Bader's charges by critic2 (110 atoms): 132 s on 32 vCPUs (Intel Xeon).", "single points in VASP (r²SCAN, HSE06), 2 runs (109 to 110 atoms): 827 to 1,419 s each on 32 vCPUs (AMD EPYC).", "single points of a free atom or molecule in VASP, in several spin states (r²SCAN, HSE06) (1 atoms): 42 s on 16 vCPUs (Intel Xeon)."]}